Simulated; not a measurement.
{"formula": "Ba2Fe2O5", "space_group": "C2/c", "property": "Bader charges", "method": {"name": "r²SCAN+U (U = 2.5 eV on Fe), with Bader's analysis of the density", "program": "our DFT code", "known_error": "In our tests on over 100 crystals, our DFT code's and VASP's mean charges of an element differed by 0.01 e in the median, and by about 0.3 e at most, in perchlorates, where our DFT code's match a calculation with all the electrons."}, "notes": ["Sites are numbered by element in the order of the structure's list, and are given only where an element's atoms differ by 0.05 e or more.", "A Bader charge is not an oxidation state: in a salt it's usually smaller, and in an alloy it also counts how the atoms share the space.", "Our own script averages the atoms' charges, and gives any maximum of the density on a bond between two like atoms of a non-metal or metalloid to those atoms.", "The remaining notes are on the crystal's structure and ground state.", "In our tests on oxides, the gap in r²SCAN with a U missed measured ones by 0.5 eV on average, and was about as often too wide as too narrow.", "r²SCAN+U can choose the wrong magnetic order, or give one to a crystal that really has none."], "caution": "The crystal's structure or ground state is in some doubt; see the notes after the results.", "values": {"mean_charges_e": {"Ba": 1.58, "Fe": 1.72, "O": -1.32}, "charges_of_unlike_sites_e": {"O1": -1.33, "O2": -1.35, "O3": -1.33, "O4": -1.3}, "mean_basin_volumes_Å3": {"Ba": 24.0, "Fe": 9.6, "O": 15.7}}, "structure": {"cell": {"a": 8.567, "b": 8.28, "c": 8.239, "beta": 91.08}, "sites": [["Ba", "8f", 0.2357, 0.4654, 0.7002], ["Fe", "8f", 0.0294, 0.2233, 0.975], ["O", "4a", 0, 0, 0], ["O", "4c", 0.25, 0.25, 0], ["O", "4e", 0, 0.7414, 0.25], ["O", "8f", 0.106, 0.347, 0.4147]], "relaxed_in": "r²SCAN+U (U = 2.5 eV on Fe)", "starting_structure": "a calculated one from the Open Quantum Materials Database"}, "ground_state": {"method": "r²SCAN+U", "program": "our DFT code", "energy_above_hull_meV_per_atom": 21, "magnetic_order": "antiferromagnetic"}, "notes_on_the_results": {"notes": ["The remaining notes are on the crystal's structure and ground state.", "The crystal lies 21 meV per atom above another structure of this formula, one from the Materials Project in space group P2_1/c."]}, "run_times": {"this_property": ["Our DFT code, r²SCAN+U single point with Bader charges (18 atoms, 150 k-points, spin-polarised): 41 s on 16 vCPUs (AMD EPYC)."]}}